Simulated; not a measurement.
{"formula": "KLaS2", "space_group": "R-3m", "property": "electronic permittivity and Born charges", "method": {"name": "HSE06 perturbation theory, with the ions held, on the structure from r²SCAN+rVV10", "program": "dft", "known_error": "In our tests of HSE06 on 19 crystals without moments, the electronic permittivity was typically 2% from the measured one, and at worst 35% too low."}, "notes": ["The indices and the reflectance, at normal incidence, hold well below the gap and above the vibrations, and the polarisability is by Clausius and Mossotti's relation. A single permittivity is a mean over directions, and the single index and the reflectance follow from the mean electronic permittivity. The principal indices are listed lowest first, and the birefringence is their spread.", "Tensors have x along a and y in the plane of a and b, and a Born tensor is that of the atom at its site's listed position, with a row for each direction of the field.", "The structure's stability wasn't tested in HSE06.", "The remaining notes are on the crystal's structure and ground state.", "The gap in r²SCAN+rVV10 is typically 20 to 30% too narrow, by our tests."], "caution": "Some of these results are doubtful; see the notes after them.", "structure": {"cell": {"a": 4.273, "c": 21.747}, "sites": [["K", "3a", 0, 0, 0], ["La", "3b", 0, 0, 0.5], ["S", "6c", 0, 0, 0.2374]], "relaxed_in": "r²SCAN+rVV10", "starting_structure": "a measured one from the Crystallography Open Database"}, "values": {"electronic_permittivity": 4.26, "refractive_index": 2.06, "principal_refractive_indices": [1.9, 2.141, 2.141], "birefringence": 0.241, "reflectance_below_the_gap": 0.121, "electronic_polarisability_Å3_per_formula_unit": 14.3, "electronic_permittivity_tensor": [[4.58, 0, 0], [0, 4.58, 0], [0, 0, 3.61]], "born_charges_e": [{"site": "K", "mean": 1.22, "tensor": [[1.04, 0, 0], [0, 1.04, 0], [0, 0, 1.6]]}, {"site": "La", "mean": 3.62, "tensor": [[4.38, 0, 0], [0, 4.38, 0], [0, 0, 2.1]]}, {"site": "S", "mean": -2.42, "tensor": [[-2.71, 0, 0], [0, -2.71, 0], [0, 0, -1.85]]}]}, "ground_state": {"method": "r²SCAN+rVV10", "program": "dft", "energy_above_hull_meV_per_atom": 0, "magnetic_order": "none"}, "notes_on_the_results": {"notes": ["Those differ slightly, which adds to the error of any difference between the runs, and can by itself fail a check.", "The field's first k-mesh was too coarse, so HSE06's response is from a finer one."]}, "run_times": {"this_property": ["HSE06 single point (4 atoms, 25 k-points): 6 s on 16 vCPUs (Intel Xeon).", "HSE06 DFPT permittivity and Born charges with their ground state (4 atoms, 25 k-points): 57 s on 16 vCPUs (Intel Xeon).", "HSE06 DFPT permittivity and Born charges with their ground state (4 atoms, 108 k-points, further k-points of its own for the field's response): 18 s on 16 vCPUs (AMD EPYC).", "Together these used 22 vCPU-minutes."]}}